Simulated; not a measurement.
{"formula": "Cu6Au2Al", "space_group": "C2/m", "property": "orbital make-up of the electronic states", "method": {"name": "r²SCAN, with Löwdin's projections of the states", "program": "our DFT code", "known_error": "In our tests on 61 crystals, our DFT code and VASP agreed within 0.05 eV on a centre and 1 point on a share nine times in ten, but another choice of orbitals often changes a share by 10 to 60% of itself, and typically moves a centre by 0.1 eV, or by 0.3 for an early metal's d and 0.7 for a metal's p."}, "notes": ["Our DFT code projects the states on free atoms' orbitals, made orthogonal by Löwdin's method, and our own script averages over energy, so counts and shares are approximate.", "A shell's centre is the mean energy of the middle 80% of its filled states, over all its element's atoms, and its marks are the means around their 10% and 90% points. Its count includes its share of the bonds, so a formally empty shell has one too.", "Energies are from the Fermi level, and states are counted down to −12 eV, or −17 for Al 3p. A shell may have gaps between its marks, so its centre is a mean and needn't be a level. Weight in a distant band can pull a mark far out, and the centre too.", "Densities of states are of both spins, and are converged to about 5%, except beside narrow peaks and in dips. Those at the Fermi level are averaged over about 0.1 eV, so beside a steep edge they take in its tail.", "These states are calculated without spin–orbit coupling, which would split Au 5d."], "caution": "Some of these results are doubtful; see the notes after them.", "values": {"filled_shells": {"Cu 3d": {"electrons_per_atom": 9.8, "centre_eV": -2.98, "lower_mark_eV": -4.6, "upper_mark_eV": -1.9}, "Au 5d": {"electrons_per_atom": 9.7, "centre_eV": -5.29, "lower_mark_eV": -6.5, "upper_mark_eV": -2.7}, "Al 3p": {"electrons_per_atom": 2.6, "centre_eV": -4.62, "lower_mark_eV": -7.8, "upper_mark_eV": -0.6}}, "states_at_the_fermi_level_per_eV_per_atom": 0.26, "mean_states_per_eV_per_atom_in_ranges_from_the_fermi_level": {"−1.5 to 0 eV": 0.33, "−0.3 to 0 eV": 0.28, "0 to 0.3 eV": 0.26, "0 to 1.5 eV": 0.27}, "shares_at_the_fermi_level_percent": {"Cu 3d": 22, "Al 3p": 17, "Au 5d": 6, "the rest": 54}, "states_at_the_fermi_level_per_eV_per_atom_of_its_element": {"Cu 3d": 0.086, "Au 5d": 0.074, "Al 3p": 0.4}}, "structure": {"cell": {"a": 5.879, "b": 12.037, "c": 3.589, "beta": 106.87}, "sites": [["Cu", "4i", 0.3428, 0, 0.1723], ["Cu", "8j", 0.1573, 0.3489, 0.3341], ["Au", "4g", 0, 0.1618, 0], ["Al", "2c", 0, 0, 0.5]], "relaxed_in": "r²SCAN", "starting_structure": "a calculated one from the Alexandria database"}, "ground_state": {"method": "r²SCAN", "program": "our DFT code", "energy_above_hull_meV_per_atom": 75, "magnetic_order": "none"}, "notes_on_the_results": {"notes": ["Within 1.5 eV of the Fermi level the density of states, per eV and atom and averaged over about 0.1 eV, is highest (0.52) at the lower end of that range. Within 1.5 eV of the Fermi level it is lowest (0.25) at +0.55 eV.", "The rest of the states lies in shells that aren't named, such as most elements' outer s, or in no orbital, as between the atoms. At the Fermi level it is so large that the named shells are a poor description. Most metals' empty p shells aren't projected on, so their neighbours' counts and shares take in part of that weight."]}, "run_times": {"this_property": ["Our DFT code, r²SCAN single point with density of states (9 atoms, 490 k-points, 3,211-point k-mesh for the density of states): 27 s on 16 vCPUs (AMD EPYC)."]}}